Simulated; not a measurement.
{"formula": "Mg7SiN6", "space_group": "Ibam", "property": "relaxed structure and formation energy", "method": {"name": "r²SCAN", "program": "dft", "known_error": "On compounds other than oxides and halides in our tests, it missed measured formation enthalpies by 0.06 eV per atom and volumes by 1.6% on average. Its competing phases and elements may have used any of our builds. Put on one zero, their energies agreed within 0.13 meV per atom in nine of ten, but about one magnetic run in fifty ended in another state."}, "notes": ["A learned potential took the relaxation's first steps, and DFT finished it. No distortion of lower symmetry was looked for, except any that an order of spins or orbitals brings, so the crystal may be unstable against one.", "The hull is built from a list of measured and predicted phases of these elements, in the same method. Most of those were relaxed by a learned potential and then loosely by DFT, which in a few left the potential's cell as it was.", "A label such as Mg1 counts that element's sites, in the structure's order.", "The formation energy is relative to hcp Mg, diamond Si and N₂ molecules.", "Our list of phases has no other structure of this formula, so none was compared.", "The relaxed crystal is itself among the listed phases, one from the Materials Project.", "The gap in r²SCAN is typically 20 to 30% too narrow, by our tests."], "values": {"formation_energy_eV_per_atom": -0.967, "energy_above_hull_meV_per_atom": 83, "cohesive_energy_eV_per_atom": 4.21, "band_gap_eV": 2.23, "gap_is_direct": false, "least_direct_gap_eV": 2.4, "density_g_per_cm3": 2.96, "volume_Å3_per_atom": 11.31, "magnetic_order": "none", "dimensions_of_bonding": 3, "is_polar": false, "nearest_neighbours_Å": {"Si–N": 1.75, "Mg–N": 2.07}, "neighbours": {"Mg1": "4 N at 2.17 Å [MgN₄, with angles of 80, 121 and 132°]", "Mg2": "4 N (1 at 2.07, 2 at 2.12 and 1 at 2.21 Å) [MgN₄, with angles of 92, 108, 110 and 136°]", "Mg3": "5 N (4 at 2.10 to 2.22 and 1 at 2.72 Å) [distorted MgN₅ square pyramid]", "Si": "4 N at 1.75 Å [SiN₄ tetrahedron, angles 104 to 119°]", "N1": "6 Mg at 2.07 to 2.22 Å", "N2": "1 Si at 1.75 Å and 5 Mg (4 at 2.10 to 2.17 and 1 at 2.72 Å)"}, "shortest_distances_of_other_pairs_Å": {"Mg–Mg": 2.52, "Mg–Si": 2.72}, "lowest_mixture_of_other_formulas": [{"formula": "Mg3N2", "space_group": "Ia-3", "share_of_atoms": 0.714, "formation_energy_eV_per_atom": -0.922, "structure_is_from": "the Materials Project"}, {"formula": "MgSiN2", "space_group": "Pna2_1", "share_of_atoms": 0.286, "formation_energy_eV_per_atom": -1.369, "structure_is_from": "the Materials Project"}], "energy_above_that_mixture_meV_per_atom": 83}, "structure": {"cell": {"a": 5.448, "b": 10.198, "c": 11.398}, "sites": [["Mg", "4a", 0, 0, 0.25], ["Mg", "8j", 0.2174, 0.0427, 0], ["Mg", "16k", 0.1057, 0.2712, 0.1202], ["Si", "4b", 0.5, 0, 0.25], ["N", "8j", 0.1291, 0.8449, 0], ["N", "16k", 0.1938, 0.3945, 0.3279]], "relaxed_in": "r²SCAN", "before_relaxation": {"source": "a calculated one from the Alexandria database", "space_group": "Ibam", "cell": {"a": 5.498, "b": 10.292, "c": 11.501}, "sites": [["Mg", "4a", 0, 0, 0.25], ["Mg", "8j", 0.2185, 0.042, 0], ["Mg", "16k", 0.1064, 0.2713, 0.1201], ["Si", "4b", 0.5, 0, 0.25], ["N", "8j", 0.1281, 0.8446, 0], ["N", "16k", 0.1933, 0.3948, 0.328]]}}, "notes_on_the_results": {"notes": ["Through its 4 N, Mg1 shares edges with 2 Si, and corners with 16 Mg (Mg–N–Mg 91 to 171°). Through its 4 N, Mg2 shares edges with 3 Mg, and corners with 12 Mg (Mg–N–Mg 93 to 170°) and 2 Si. Through its 5 N, Mg3 shares edges with 6 Mg and 1 Si, and corners with 10 Mg (Mg–N–Mg 91 to 171°) and 1 Si. Through its 4 N, Si shares edges with 6 Mg, and corners with 8 Mg.", "No moments survive from a start with parallel spins.", "The band gap is indirect, from the zone-boundary point k = (0, 0, 1) to Γ. The least direct gap lies at Γ. Here k is in the reciprocal axes of the conventional cell."]}, "run_times": {"relaxation_and_ground_state": ["The learned potential PET-MAD, first guess at the structure, which DFT may not use (28 atoms): 12 s on 4 vCPUs (Intel Xeon).", "r²SCAN single point (28 atoms, 45 k-points, spin-polarised): 21 s on 4 vCPUs (Intel Xeon).", "r²SCAN single point (28 atoms, 144 k-points): 9 s on 16 vCPUs (Intel Xeon).", "r²SCAN relaxation (28 atoms, 45 k-points, 6 steps): 8 s on 16 vCPUs (AMD EPYC).", "r²SCAN single point with band energies (28 atoms, 45 k-points, bands at 50 k-points): 10 s on 16 vCPUs (AMD EPYC).", "r²SCAN single point with band energies (28 atoms, 45 k-points, bands at 8 k-points): 13 s on 4 vCPUs (AMD EPYC).", "Together these used 10 vCPU-minutes."]}}